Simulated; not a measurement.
{"formula": "Ca2Mg(PO4)2·2H2O", "space_group": "P-1", "property": "lattice thermal conductivity", "of": {"temperature_K": 600}, "method": {"name": "the phonons' Boltzmann equation with three-phonon, four-phonon and isotope scattering, and wave-like tunnelling between branches, on forces from r²SCAN", "program": "The DFT code, and phono3py 4.13, with our own scripts for the force constants, the four-phonon rates and the isotopes' scattering", "known_error": "In our test of r²SCAN near 300 K on 7 crystals with such strongly damped phonons, it was typically a factor of 1.4 from the measured value, and mostly too low. None of those was a metal or a magnet, or held hydrogen. Our first tests had four-phonon rates from the quartic constants alone. With this record's method, on r²SCAN's or r²SCAN+rVV10's forces from the DFT code, 68 crystals' conductivities near 300 K lay a median of 12% above their measured values, and missed them by a factor of 1.3 on average. Most of those have no molecular ion."}, "notes": ["The conductivity is a mean over directions, for the perfect lattice as it is at 0 K, whether or not that survives to this temperature.", "The force constants were fitted to the forces in 142 randomly displaced supercells, with Born charges found by perturbation theory with r²SCAN.", "The strongest bonds set the cubic forces' share, which says little of a loosely held atom.", "The carriers' medians are weighted by the heat that each mode carries, and that of the free path needn't be the product of the other two. These medians follow whichever modes still carry the heat, so more scattering can raise them.", "Branches are counted from the lowest at each wavevector.", "The phonons' mesh has 343 wavevectors, and a listed mode's share of the heat is that of all its equivalent wavevectors together. The modes nearest Γ also stand for the longer waves that the mesh misses, so their shares, and those of the lowest frequencies, depend on the mesh. The four-phonon rates are sampled at random, so the lifetime and share of a mode that is scattered mostly that way can be far off.", "Tunnelling between branches is in the conductivity, and is left out of the shares of the heat and of the medians.", "Hydrogen's zero-point motion is large, and its effect on the force constants is left out. In our test, r²SCAN gave LiH 1.5 times its measured conductivity, and NaH 3 times a pressed pellet's.", "An element's sites are numbered in the order in which the structure lists them.", "Wavevectors q are in the reciprocal axes of the conventional cell.", "The remaining notes are on the crystal's structure and ground state.", "The gap in r²SCAN is typically 20 to 30% too narrow, by our tests."], "caution": "Some of these results are doubtful; see the notes after them.", "structure": {"cell": {"a": 5.438, "b": 5.718, "c": 6.779, "alpha": 107.44, "beta": 97.22, "gamma": 108.65}, "sites": [["Ca", "2i", 0.3479, 0.6987, 0.2391], ["Mg", "1a", 0, 0, 0], ["H", "2i", 0.0803, 0.1698, 0.6831], ["H", "2i", 0.1457, 0.1231, 0.3974], ["P", "2i", 0.3359, 0.6658, 0.7559], ["O", "2i", 0.0686, 0.9497, 0.2779], ["O", "2i", 0.1063, 0.666, 0.8719], ["O", "2i", 0.2799, 0.3769, 0.6144], ["O", "2i", 0.3655, 0.8425, 0.6244], ["O", "2i", 0.4038, 0.2543, 0.0713]], "relaxed_in": "r²SCAN", "starting_structure": "a measured one from the Crystallography Open Database"}, "values": {"conductivity_W_per_m_K": 2.4, "conductivity_by_axis_W_per_m_K": {"a": 2.5, "b": 2.6, "c": 2.0}, "principal_conductivities_W_per_m_K": [1.9, 2.4, 2.9], "isotopically_pure_conductivity_W_per_m_K": 2.4, "conductivity_in_100_nm_grains_W_per_m_K": 2.3, "conductivity_by_axis_within_one_100_nm_grain_W_per_m_K": {"a": 2.3, "b": 2.4, "c": 1.9}, "frequency_below_which_heat_is_carried_in_100_nm_grains_cm-1": {"50%": 95, "90%": 321}, "percent_of_heat_by_the_lowest_three_branches_in_100_nm_grains": 68, "lattice_thermal_diffusivity_mm2_per_s": 0.72, "isochoric_heat_capacity_MJ_per_m3_K": 3.34, "heat_carriers": {"median_free_path_nm": 6.3, "median_speed_km_per_s": 3.7, "median_lifetime_ps": 1.6, "percent_of_heat_capacity_that_carries_half_the_heat": 0.95}, "frequency_below_which_heat_is_carried_cm-1": {"50%": 88, "90%": 286}, "percent_of_heat_by_frequency_cm-1": {"0 to 100": 57, "100 to 200": 27, "200 to 300": 6, "300 to 400": 3, "400 to 500": 1, "500 to 600": 2, "over 600": 4}, "percent_of_heat_by_branch": {"1": 26, "2": 27, "3": 19, "4": 4, "5": 3, "6": 1, "7 to 57": 21}, "modes_that_carry_the_most_heat": [{"branch": 1, "at": "q = (1/7, 0, 0)", "equivalent_wavevectors": 2, "frequency_cm-1": 38, "speed_km_per_s": 3.9, "lifetime_ps": 11, "percent_of_heat": 2.6}, {"branch": 3, "at": "q = (0, 1/7, 0)", "equivalent_wavevectors": 2, "frequency_cm-1": 72, "speed_km_per_s": 7.4, "lifetime_ps": 3.1, "percent_of_heat": 2.5}, {"branch": 3, "at": "q = (0, 1/7, −1/7)", "equivalent_wavevectors": 2, "frequency_cm-1": 71, "speed_km_per_s": 7.1, "lifetime_ps": 3.2, "percent_of_heat": 2.4}, {"branch": 1, "at": "q = (0, 0, 1/7)", "equivalent_wavevectors": 2, "frequency_cm-1": 29, "speed_km_per_s": 3.8, "lifetime_ps": 13, "percent_of_heat": 2.3}, {"branch": 2, "at": "q = (0, 0, 1/7)", "equivalent_wavevectors": 2, "frequency_cm-1": 31, "speed_km_per_s": 3.9, "lifetime_ps": 11, "percent_of_heat": 2.1}, {"branch": 3, "at": "q = (0, 0, 1/7)", "equivalent_wavevectors": 2, "frequency_cm-1": 54, "speed_km_per_s": 6.9, "lifetime_ps": 3.1, "percent_of_heat": 1.8}, {"branch": 2, "at": "q = (1/7, −1/7, 0)", "equivalent_wavevectors": 2, "frequency_cm-1": 42, "speed_km_per_s": 4.1, "lifetime_ps": 6.8, "percent_of_heat": 1.8}, {"branch": 2, "at": "q = (1/7, 0, 0)", "equivalent_wavevectors": 2, "frequency_cm-1": 47, "speed_km_per_s": 4.8, "lifetime_ps": 4.3, "percent_of_heat": 1.5}], "heat_capacity_weighted_anharmonic_linewidth_percent_of_frequency": 5.5, "that_linewidth_without_four_phonon_scattering_percent": 3.2, "cubic_forces_at_classical_thermal_displacements_percent_of_harmonic": 22, "four_phonon_percent_of_heat_carrying_phonons_scattering": 18, "tunnelling_percent_of_conductivity": 33}, "ground_state": {"method": "r²SCAN", "program": "dft", "energy_above_hull_meV_per_atom": 0, "magnetic_order": "none"}, "notes_on_the_results": {"notes": ["The isotopes' scattering is by Tamura's formula, with each atom's density of modes from our own sum over 17,543 wavevectors, in place of phono3py's widths.", "The four-phonon rates are our own sum of the golden rule. Beside the quartic constants, their amplitude has the cubic ones in second order, which cancel much of the quartic term where stiff bonds swing.", "Resonances, which the three-phonon rates already count, are subtracted from the four-phonon ones, and a rate that then falls below zero is set to zero.", "The direction of the lowest principal value lies 26° from c.", "The conductivity would be 18% higher without four-phonon scattering, and unchanged in the relaxation-time approximation.", "Our own correction for the longest sound waves, which phono3py's mesh samples poorly, gives 10% of the conductivity.", "The grains' walls are taken to scatter every phonon. The conductivity in grains includes 0.81 W/(m K) of tunnelling, which was calculated again with the walls' scattering added to the modes' widths. The values by axis within one grain include tunnelling.", "Tunnelling isn't calculated again for the mean values without four-phonon scattering and with one isotope of each element, but is held at 0.80 W/(m K).", "By the fitted force constants, the lowest optical mode at Γ is 107 cm⁻¹, with 53% of its kinetic energy on Ca and 39% on O (12% on O5); and the lowest mode of the waves that double the cell, at q = (0, 0, 1/2), is 78 cm⁻¹, moving the atoms mostly along b, with 43% of its kinetic energy on O (11% on O3), 30% on Ca and 17% on P. A mode can be low because its atoms are heavy, so these shares needn't show which atom is held most loosely.", "At 600 K its phonons are strongly damped. Heat then also shifts their frequencies, which is left out, and can change the value by a third or more.", "A separate calculation of its harmonic spectrum, by frozen waves, found no imaginary mode at its own wavevectors."]}, "run_times": {"this_property": ["Drawing of randomly displaced supercells: 4 s on 4 vCPUs (AMD EPYC).", "r²SCAN single point, 108 runs: from 6 s (76 atoms, 2×2×2 k-mesh) to 19 s (95 atoms, 2×2×2 k-mesh) on 16 vCPUs, summing to 20 min.", "r²SCAN single point, 38 runs: from 16 s (95 atoms, 2 k-points) to 31 s (57 atoms, 2×2×2 k-mesh) on 4 vCPUs, summing to 13 min.", "r²SCAN DFPT permittivity and Born charges with their ground state (19 atoms, 60 k-points, further k-points of its own for the field's response): 14 s on 16 vCPUs (AMD EPYC).", "phono3py and our own script, phonon Boltzmann transport with three-phonon scattering and randomly sampled four-phonon processes, after a fit of force constants to given forces (19 atoms, 343 three-phonon q-points): 34 min on 16 vCPUs (Intel Xeon).", "Together these used 15 vCPU-hours."]}}